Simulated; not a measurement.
{"formula": "Li4Ca3Ge2N6", "space_group": "C2/m", "property": "spin–orbit splittings at the band edges", "method": {"name": "r²SCAN with spin–orbit coupling", "program": "dft", "known_error": "In our tests on 11 semiconductors with no atom heavier than tellurium, r²SCAN's split-off energies were typically 5% under the measured ones (in Carrier and Wei, arXiv:cond-mat/0403409), while its gaps are usually too narrow, and its spin splittings have had only one test against measurement (Sakano et al., arXiv:1205.3005)."}, "notes": ["The bands, and so the gap, were made self-consistent with spin–orbit coupling, with no atom moved.", "The crystal has an inversion, which with time reversal keeps every level twofold, so no band's spins are split.", "Coordinates of k are in the reciprocal axes of the conventional cell.", "The remaining notes are on the crystal's structure and ground state.", "The gap in r²SCAN is typically 20 to 30% too narrow, by our tests."], "structure": {"cell": {"a": 5.809, "b": 10.098, "c": 6.052, "beta": 91.64}, "sites": [["Li", "8j", 0.1392, 0.3211, 0.875], ["Ca", "2a", 0, 0, 0], ["Ca", "4h", 0, 0.1789, 0.5], ["Ge", "4i", 0.3823, 0, 0.6779], ["N", "4i", 0.2871, 0, 0.3573], ["N", "8j", 0.2183, 0.3459, 0.2031]], "relaxed_in": "r²SCAN", "starting_structure": "a calculated one from the Open Quantum Materials Database"}, "values": {"r²SCAN_gap_without_the_coupling_eV": 3.04, "r²SCAN_gap_with_the_coupling_eV": 3.04, "valence_top_at": "near k = (0.67, 0, −0.5)", "conduction_bottom_at": "zone-boundary point k = (0, 1, 0)", "valence_spin_splitting_meV": 0, "valence_spin_splitting_coefficient_α_eV_Å": 0, "conduction_spin_splitting_meV": 0, "conduction_spin_splitting_coefficient_α_eV_Å": 0}, "ground_state": {"method": "r²SCAN", "program": "dft", "energy_above_hull_meV_per_atom": 0, "magnetic_order": "none"}, "notes_on_the_results": {"notes": ["Without the coupling, neither edge is a threefold level that lies clear of the other bands, so no split-off energy is given."]}, "run_times": {"this_property": ["r²SCAN+SOC single point with band energies (15 atoms, 60 k-points, with a search for the band edges over many further k-points): 32 s on 16 vCPUs (Intel Xeon)."]}}